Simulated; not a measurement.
{"film": "amorphous In–Zn oxide (In:Zn = 1:1)", "defect": "one H in an oxygen vacancy", "method": "Plane-wave PAW DFT in VASP 6.6.1, with the potentials In_d, Ga_d_GW, Zn, O and H, at 450 eV, in a periodic amorphous cell of about 72 metal atoms, made self-consistent at the one k-point (¼, ¼, ¼). Each run begins with a rough one in PBEsol, which in a charged cell gives a BRMIX warning, as it starts from neutral atoms. Every run is a single point at a structure that r²SCAN relaxed in our DFT code, in a cell that a learned potential had quenched. A defect's structure is a minimum from a search about one site. It needn't be the lowest there, nor its charge the stable one. The cell has one defect for about 100 O, and a uniform background cancels any charge. Its O are matched to the perfect film's by the least movement, which also names any vacant site, and a distance from the defect is from the nearest of that site and its H. r²SCAN and LAK are meta-GGAs, and HSE06 is a screened hybrid. A shift is a core electron's binding energy, as XPS sees it, less its element's mean in the perfect cell. An initial-state shift has no hole, and is that of the depth of r²SCAN's 1s level, for the metals too. A shift with the hole comes from the cost in total energy of taking an electron from one atom's O 1s, In 3d, Ga 2p or Zn 2p shell and out of the cell, while the valence electrons relax, without spin, and the atoms and the other core electrons are held. That cost less the 1s level's depth is set against its mean over eight O, or two atoms of that metal, drawn at random from the perfect cell, and the difference is added to the initial-state shift. A defect's cell is aligned with the perfect one on the levels of the half of the atoms that lie furthest from the defect. The atoms described are any hydroxyl's O, the nearest metal to any H on metal and, where electrons are trapped, the nearby metal or pair of metals whose spheres gain most s electrons in r²SCAN. Beside an H, those must also match the metals that hold the electrons in our DFT code. If that leaves no O or no metal, the most changed one is added, which is that within 4 Å whose 1s level the defect moves most, up or down. In, Ga and Zn count as bonded to O within 2.65, 2.35 and 2.5 Å, and to H within 2.45, 2.2 and 2.25, and H to O within 1.3.", "film's_making": "The film is modelled by 7 cubic, periodic and stoichiometric cells of 162 atoms, with no surface and no hydrogen of their own. A learned potential cooled each from a melt, at 10 K/ps from 1,900 to 700 K, at no pressure. 5 more of this film's cells were dropped for beginning to crystallise. r²SCAN relaxed the cells to zero pressure, though a cube keeps a shear stress of about 1 GPa, and aged them: it put a vacancy (neutral, and +2) or a proton at each O, or a hydride beside each metal atom, relaxed, undid that and relaxed again, and kept any form that was over 0.04 eV lower with no O–O or metal–metal bond. A wider search can still find lower ones. A sputtered or ALD film isn't made so, and its structure may differ.", "known_errors": "An initial-state shift can have the wrong sign beside a defect: in our first 450 or so defects, r²SCAN's hole added 0.4 to 1.0 eV at a hydroxyl, and took 0.3 to 1.0 eV from a metal with trapped electrons, 0.2 ± 0.1 from a hydride's metal and 0.1 ± 0.2 from an O beside a vacancy. Beside a charged defect that was alone, with no free carriers, the shifts would be roughly 0.2 eV higher for each positive charge and lower for each negative one, which can be 100% of them, and that isn't added. The few drawn atoms leave the zero of the shifts with a hole unsure by about 0.04 eV, or 8% of a shift of 0.5 eV. In five defects' cells, a cutoff of 600 eV or four k-points moved r²SCAN's shifts by at most 0.01 eV, or 2% of their mean size. Between gases, such shifts were within about 5% of those of PySCF with all electrons, though each metal had only two or three gases. No larger cell was tried, and no second code has repeated a film.", "lab_check": "Against hydroxyls' measured O 1s shifts in eight crystalline hydroxides and oxyhydroxides, r²SCAN's were 14% (0.16 eV) off on average, mostly too small, which passes our bar of 25%. LAK's and HSE06's were 12% off. In amorphous InGaZnO₄, ZnGa₂O₄ and ZnAl₂O₄, seven separations of O 1s from a metal's line, less the same in that metal's own oxide, were 92% (0.23 eV) off in r²SCAN, which misses that bar, though the sources themselves scatter by 0.1 to 0.3 eV. The shifts of metal–metal bonds in GaSe and InSe had the right sign and were 33% too small, but are too few for a test. No shift at a vacancy or a hydride was checked.", "series": "XPS shifts: single H atoms in oxygen vacancies in amorphous In–Zn oxide (In:Zn = 1:1)", "cell": {"name": "cell 6, site 82", "atoms_with_no_defect": "In36 Zn36 O90", "side_Å": 12.78, "film's_density_g/cm³": 6.32}, "charge": "−1", "hydrogen_is": "H on metal", "metals_about_the_vacant_site_in_the_perfect_film": "In3", "atoms_within_4_Å_of_the_defect_or_described_below,_by_their_numbers_in_this_cell,_xyz_in_Å": "the vacant site: 0.37 -0.38 -0.28; H 161: 0.00 0.00 0.00; In 1: -0.70 0.91 -1.57; In 33: 0.35 -0.70 1.92; In 28: 1.26 -1.74 -1.95; O 82: -0.06 1.33 2.48; Zn 51: -2.72 -0.39 0.64; O 100: -0.23 -0.67 -3.06; O 149: -1.65 -1.47 1.95; O 145: 1.37 -2.52 1.51; O 143: -1.25 2.67 -0.26; O 142: -2.77 0.30 -1.23; Zn 50: 0.70 -3.46 -0.07; O 160: 1.06 2.19 -1.93; Zn 71: -1.55 2.26 1.70; O 92: 2.51 -0.07 2.25; Zn 67: 3.19 -1.71 1.20; O 157: 3.35 -2.22 -0.63; O 144: 2.82 -0.48 -2.91; O 112: 2.33 2.72 0.55; O 89: -2.26 -2.61 -1.60; In 4: 0.75 3.66 -0.33; In 2: 2.97 1.54 -2.22; O 116: -3.28 1.38 1.31; In 15: 1.98 2.06 2.51", "about_this_form": ["In r²SCAN this form's highest filled level lies over the conduction edge or within 0.3 eV of it, so in a larger cell the band may take its electrons.", "Its H is bonded as at charge +1, and metals nearby trap the two further electrons. Except in Ga-rich films with no In, such forms nearly always lie over their site's form at +1 in HSE06, even with the Fermi level at the conduction edge."], "atoms": [{"line": "O 1s of atom 157", "is": "the most changed O within 4 Å", "neighbours_(and_how_many_O_each_metal_has)": "Zn at 1.91 Å (4 O), In at 2.12 Å (5 O), In at 2.13 Å (6 O), In at 2.52 Å (4 O)", "from_the_defect_Å": 3.52, "in_the_perfect_film": "Zn at 1.95 Å (4 O), In at 2.17 Å (6 O), In at 2.18 Å (5 O), In at 2.21 Å (5 O)", "moved_from_there_Å": 0.29, "initial-state_shift_in_r²SCAN_eV": -0.23, "of_which_the_change_from_the_perfect_film_eV": -0.69, "shift_with_the_hole_eV": {"r²SCAN": -0.33, "LAK": -0.35, "HSE06": -0.37}}, {"line": "In 3d of atom 1", "is": "the nearest metal to an H on metal", "neighbours": "O at 2.13, 2.19, 2.20, 2.23 and 2.26 Å; H at 1.95 Å; nearest metal Zn at 3.07 Å", "from_the_defect_Å": 1.95, "in_the_perfect_film": "O at 2.12, 2.12, 2.20, 2.22, 2.24 and 2.30 Å; nearest metal Zn at 3.08 Å", "moved_from_there_Å": 0.05, "initial-state_shift_in_r²SCAN_eV": 0.12, "of_which_the_change_from_the_perfect_film_eV": 0.25, "shift_with_the_hole_eV": {"r²SCAN": -0.08, "LAK": -0.07, "HSE06": -0.1}}, {"line": "In 3d of atom 28", "is": "a metal with a share of the trapped electrons", "neighbours": "O at 2.14, 2.14, 2.22 and 2.52 Å; nearest metal Zn at 2.61 Å", "from_the_defect_Å": 2.33, "in_the_perfect_film": "O at 2.08, 2.12, 2.14, 2.15 and 2.18 Å; nearest metal In at 3.10 Å", "moved_from_there_Å": 0.43, "s_electrons_gained_in_r²SCAN": 0.18, "initial-state_shift_in_r²SCAN_eV": 0.13, "of_which_the_change_from_the_perfect_film_eV": -0.22, "shift_with_the_hole_eV": {"r²SCAN": -0.51, "LAK": -0.52, "HSE06": -0.57}}], "other_atoms_within_4_Å": {"columns": "the atom (and its neighbours), its distance from the defect in Å, its initial-state shift in r²SCAN, and the change in that from the perfect film, in eV", "rows": ["In 33 (5 O and 1 H, was 6 O) 2.07 0.15 0.32", "O 82 (In2Zn2) 2.82 0.04 -0.02", "Zn 51 (4 O) 2.82 0.21 -0.03", "O 100 (In3Zn) 2.87 0.21 0.07", "O 149 (InZn3) 2.94 0.50 -0.01", "O 145 (InZn3) 2.96 0.23 -0.06", "O 143 (In4Zn, was In3Zn) 2.96 0.15 -0.14", "O 142 (In2Zn, was In3Zn) 3.04 -0.01 -0.08", "Zn 50 (3 O, was 4 O) 3.10 0.48 0.13", "O 160 (In4) 3.10 0.02 0.04", "Zn 71 (4 O) 3.23 0.07 -0.02", "O 92 (In3Zn2) 3.32 -0.05 0.10", "Zn 67 (4 O) 3.44 -0.07 -0.12", "O 144 (In4) 3.60 -0.01 -0.21", "O 112 (In2Zn) 3.62 -0.29 -0.36", "O 89 (In2Zn) 3.69 -0.23 -0.03", "In 4 (6 O, was 5 O) 3.76 0.10 -0.21", "In 2 (4 O) 3.77 0.39 -0.09", "O 116 (In2Zn2) 3.79 0.18 -0.01", "In 15 (6 O) 3.80 -0.41 -0.07"]}, "initial-state_shifts_in_r²SCAN_of_the_cell's_89_O": {"mean_change_from_the_perfect_film_of_the_13_within_4_Å_eV": -0.11, "greatest_eV": {"here": 0.5, "at_the_same_sites_in_the_perfect_film": 0.5}, "number_over_+0.8_eV": {"here": 0, "at_the_same_sites_in_the_perfect_film": 0}}, "rough_addition_to_the_shifts_beside_the_defect_if_it_were_alone,_with_no_background_or_free_carriers,_as_a_point_charge_in_the_film's_calculated_static_permittivity_eV": -0.18, "mean_seconds_for_one_hole_on_16_vCPUs,_with_the_last_two_starting_from_r²SCAN's_orbitals": {"the start in PBEsol": 206, "r²SCAN": 384, "LAK": 402, "HSE06": 1778}, "run_times": ["r²SCAN ground state, with core levels and field gradients, in VASP, 2 runs (162 atoms): 517 to 522 s each on 16 vCPUs (Intel Xeon).", "single points with a core hole in r²SCAN, then LAK, then HSE06, in VASP, 3 runs (162 atoms): 2,520 to 2,971 s each on 16 vCPUs (AMD EPYC, Intel Xeon).", "LAK ground state, with core levels and field gradients, in VASP (162 atoms): 605 s on 16 vCPUs (Intel Xeon).", "HSE06 ground state, with core levels and field gradients, in VASP (162 atoms): 2,445 s on 16 vCPUs (AMD EPYC)."]}